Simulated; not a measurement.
{"formula": "V3Ga", "space_group": "P4/mmm", "property": "Bader charges", "method": {"name": "r²SCAN, with Bader's analysis of the density", "program": "our DFT code", "known_error": "In our tests on over 100 crystals, our DFT code's and VASP's mean charges of an element differed by 0.01 e in the median, and by about 0.3 e at most, in perchlorates, where our DFT code's match a calculation with all the electrons."}, "notes": ["Sites are numbered by element in the order of the structure's list, and are given only where an element's atoms differ by 0.05 e or more.", "A Bader charge is not an oxidation state: in a salt it's usually smaller, and in an alloy it also counts how the atoms share the space.", "Our own script averages the atoms' charges, and gives any maximum of the density on a bond between two like atoms of a non-metal or metalloid to those atoms.", "Electrons between the atoms, as in an electride, count as an atom's unless the density has a maximum there.", "The remaining notes are on the crystal's structure and ground state.", "r²SCAN can give a metal moments that are too large, or that the real one lacks, and can choose the wrong order."], "caution": "The crystal's structure or ground state is in some doubt; see the notes after the results.", "values": {"mean_charges_e": {"V": 0.35, "Ga": -1.04}, "charges_of_unlike_sites_e": {"V1": 0.21, "V2": 0.41}, "mean_basin_volumes_Å3": {"V": 12.7, "Ga": 17.2}}, "structure": {"cell": {"a": 4.144, "c": 3.218}, "sites": [["V", "1a", 0, 0, 0], ["V", "2e", 0, 0.5, 0.5], ["Ga", "1c", 0.5, 0.5, 0]], "relaxed_in": "r²SCAN", "starting_structure": "a calculated one from the Alexandria database"}, "ground_state": {"method": "r²SCAN", "program": "our DFT code", "energy_above_hull_meV_per_atom": 45, "magnetic_order": "antiferromagnetic"}, "notes_on_the_results": {"notes": ["The remaining notes are on the crystal's structure and ground state.", "The crystal lies 45 meV per atom above another structure of this formula, one from our own calculations in space group Fm-3m.", "Another structure of this formula, one from the Materials Project in space group Pm-3n, lies 16 meV per atom below the crystal."]}, "run_times": {"this_property": ["Our DFT code, r²SCAN single point with Bader charges (8 atoms, 1,960 k-points, spin-polarised): 26 s on 16 vCPUs (AMD EPYC)."]}}